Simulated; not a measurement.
{"formula": "C8H6Br4", "space_group": "P-1", "property": "refractive index and optical absorption", "method": {"name": "r²SCAN+rVV10 by independent particles, moved to HSE06's gap, without excitons, local fields, phonons or spin–orbit coupling", "program": "dft", "known_error": "In our tests on three crystals of molecules or rare-gas atoms the refractive index was 6 to 9% too high, partly because their relaxed cells are denser than the measured ones."}, "notes": ["Local fields, which are strong in a molecule or a molecular ion, would lower the index most along its bonds, and can halve the birefringence.", "The onsets rest on HSE06's gap, which is too narrow in such crystals, and leave out excitons, which lower a real edge and so take back much of that error, or reverse it. In our two tests, that gap lay 0.3 and 0.4 eV above the measured edge of absorption.", "Coordinates of k are in the reciprocal axes of the conventional cell.", "The remaining notes are on the crystal's structure and ground state.", "In a crystal of molecules, the gap in r²SCAN+rVV10 was typically 35 to 45% narrower than by G₀W₀ in our tests."], "structure": {"cell": {"a": 4.272, "b": 7.339, "c": 8.697, "alpha": 72.47, "beta": 83.65, "gamma": 85.02}, "sites": [["C", "2i", 0.0084, 0.2078, 0.1458], ["C", "2i", 0.2606, 0.0995, 0.074], ["C", "2i", 0.3708, 0.1747, 0.9114], ["C", "2i", 0.3951, 0.9229, 0.1609], ["H", "2i", 0.1393, 0.882, 0.7557], ["H", "2i", 0.1325, 0.6951, 0.9444], ["H", "2i", 0.2688, 0.3109, 0.8416], ["Br", "2i", 0.1925, 0.3783, 0.2484], ["Br", "2i", 0.2559, 0.8096, 0.3812]], "relaxed_in": "r²SCAN+rVV10", "starting_structure": "a measured one from the Crystallography Open Database"}, "values": {"refractive_index_at_long_wavelengths": 1.87, "electronic_permittivity": 3.51, "refractive_index_at_589_nm": 1.93, "refractive_index_at_589_nm_by_polarisation": {"at 19° from a": 1.72, "at 32° from b": 1.95, "at 27° from c": 2.1}, "birefringence_at_long_wavelengths": 0.33, "birefringence_at_589_nm": 0.386, "abbe_number": 20, "onset_of_direct_absorption_at_1_per_μm_eV": 4.06, "onset_above_band_gap_eV": 0.19, "onset_of_direct_absorption_at_10_per_μm_eV": 4.14, "direct_absorption_at_589_nm_per_μm": 0, "efficiency_of_an_ideal_solar_cell_0.5_μm_thick_by_direct_absorption_percent": 0.0}, "ground_state": {"method": "r²SCAN+rVV10", "program": "dft", "energy_above_hull_meV_per_atom": 141, "magnetic_order": "none"}, "notes_on_the_results": {"notes": ["Every transition is moved up by 0.79 eV, which makes the least direct gap 4.06 eV, as in HSE06. The band gap in HSE06 is 3.88 eV, and without phonons nothing is absorbed between the two.", "The transition across r²SCAN+rVV10's least direct gap, at the zone-boundary point k = (0, 0, 0.5), is weak: its Kane energy 2|p|²/m is 0.21 eV, as a mean over polarisations. The first transition at that point whose mean Kane energy is 1 eV or more lies 0.60 eV higher. But absorption is strong just above that gap, so the transition across the least direct gap doesn't describe the edge.", "Some polarisation reaches 1 per μm at 4.06 eV, and at 4.20 eV all of them do, a spread of 0.13 eV. The first polarisation lies at 45° from b and the last at 21° from a, 72° apart.", "Up to 11 eV, the mean ε₂, smoothed by 0.1 eV, has 6 peaks, of which the lowest in energy and the most prominent are 2.6 at 4.3 eV, 4.5 at 4.9 eV, 2.7 at 7.0 eV and 4.5 at 9.3 eV."]}, "run_times": {"this_property": ["HSE06 single point with band energies (18 atoms, 30 k-points, bands at 6 k-points): 15 s on 16 vCPUs (AMD EPYC).", "r²SCAN+rVV10 single point with independent-particle optics (18 atoms, 72 k-points, 89 bands, k·p interpolation between the k-points): 21 s on 16 vCPUs (AMD EPYC).", "r²SCAN+rVV10 single point with independent-particle optics (18 atoms, 72 k-points, 1 k-point for the optics, 29 empty bands): 13 s on 16 vCPUs (AMD EPYC).", "Together these used 13 vCPU-minutes."]}}